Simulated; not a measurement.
{"formula": "La3MgN", "space_group": "Pmmm", "property": "Bader charges", "method": {"name": "r²SCAN+rVV10, with Bader's analysis of the density", "program": "our DFT code", "known_error": "In our tests on over 100 crystals, our DFT code's and VASP's mean charges of an element differed by 0.01 e in the median, and by about 0.3 e at most, in perchlorates, where our DFT code's match a calculation with all the electrons."}, "notes": ["Sites are numbered by element in the order of the structure's list, and are given only where an element's atoms differ by 0.05 e or more.", "A Bader charge is not an oxidation state: in a salt it's usually smaller, and in an alloy it also counts how the atoms share the space.", "Our own script averages the atoms' charges, and gives any maximum of the density on a bond between two like atoms of a non-metal or metalloid to those atoms.", "Electrons between the atoms, as in an electride, count as an atom's unless the density has a maximum there."], "structure": {"cell": {"a": 3.676, "b": 5.158, "c": 7.313}, "sites": [["La", "1a", 0, 0, 0], ["La", "2t", 0.5, 0.5, 0.2411], ["Mg", "1c", 0, 0, 0.5], ["N", "1e", 0, 0.5, 0]], "relaxed_in": "r²SCAN+rVV10", "starting_structure": "a calculated one from the Alexandria database"}, "values": {"mean_charges_e": {"La": 0.88, "Mg": -0.83, "N": -1.82}, "charges_of_unlike_sites_e": {"La1": 0.6, "La2": 1.03}, "mean_basin_volumes_Å3": {"La": 29.3, "Mg": 36.0, "N": 14.8}}, "ground_state": {"method": "r²SCAN+rVV10", "program": "our DFT code", "energy_above_hull_meV_per_atom": 64, "magnetic_order": "none"}, "notes_on_the_results": {"notes": ["The remaining notes are on the crystal's structure and ground state.", "The crystal lies 64 meV per atom above another structure of this formula, one from Alexandria in space group Pm-3m."]}, "run_times": {"this_property": ["Our DFT code, r²SCAN+rVV10 single point with Bader charges (5 atoms, 630 k-points): 36 s on 4 vCPUs (Intel Xeon)."]}}